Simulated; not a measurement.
{"formula": "MgNb2Ru5B2", "space_group": "P4/mbm", "property": "Mössbauer parameters", "of": {"nucleus": "99Ru"}, "method": {"name": "r²SCAN", "program": "dft", "known_error": "In our tests its isomer shifts missed 11 measured ones by 0.06 mm/s on average, of a range of 1.9."}, "notes": ["The parameters are for atoms at rest. Velocities are for the γ ray of 89.4 keV. The coupling is eQVzz, for the excited level's tabulated quadrupole moment Q of +231 mb (Stone, IAEA, INDC(NDS)-0833, 2021). A site's number counts its element's sites in the structure's order.", "The isomer shift is against Ru metal, from the density at the nucleus by a straight line that is fitted to the measured shifts of 11 sites. Four of those are complex ions, which we calculated in salts of our own choice. We haven't compared this nucleus's calculated couplings with measured ones."], "structure": {"cell": {"a": 9.265, "c": 3.026}, "sites": [["Mg", "2a", 0, 0, 0], ["Nb", "4g", 0.1765, 0.6765, 0], ["Ru", "2c", 0, 0.5, 0.5], ["Ru", "8j", 0.0716, 0.2181, 0.5], ["B", "4g", 0.3745, 0.8745, 0]], "relaxed_in": "r²SCAN", "starting_structure": "a calculated one from the Alexandria database"}, "values": {"sites": {"Ru1": {"isomer_shift_mm_per_s": -0.09, "quadrupole_coupling_mm_per_s": -0.49, "Vzz_1e21_V_per_m2": -6.34, "asymmetry": 0.41, "Vzz_axis": "at right angles to c"}, "Ru2": {"isomer_shift_mm_per_s": -0.2, "quadrupole_coupling_mm_per_s": -0.13, "Vzz_1e21_V_per_m2": -1.74, "asymmetry": 0.69, "Vzz_axis": "at right angles to c"}}, "mean_isomer_shift_mm_per_s": -0.18}, "ground_state": {"method": "r²SCAN", "program": "dft", "energy_above_hull_meV_per_atom": 20, "magnetic_order": "none"}, "notes_on_the_results": {"notes": ["By Löwdin's projections, Ru1's d orbitals hold 7.23 electrons, and dxy + dx²−y² − (dxz + dyz)/2 − dz² is +0.09, with z along the axis of Vzz; Ru2's d orbitals hold 7.40 electrons, and dxy + dx²−y² − (dxz + dyz)/2 − dz² is −0.04, with z along the axis of Vzz. These counts move charge from anions to cations, so they compare only between sites with like neighbours, and to about 0.03 electron. A positive imbalance makes Vzz more positive, but uneven p orbitals, which aren't counted, often outweigh it."]}, "run_times": {"this_property": ["r²SCAN single point with electric field gradients, 2 runs (20 atoms): 14 s (352 k-points) and 22 s (700 k-points) on 16 vCPUs (Intel Xeon).", "r²SCAN single point (20 atoms, 352 k-points): 17 s on 16 vCPUs (Intel Xeon).", "Together these used 14 vCPU-minutes."]}}